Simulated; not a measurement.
{"formula": "C15H16AgN3O3S", "space_group": "P-1", "property": "relaxed structure and formation energy", "method": {"name": "r²SCAN+rVV10", "program": "dft", "known_error": "On molecular and organic crystals with hydrogen in our tests, none with a Hubbard U, it put 14 formation energies 0.1 eV per atom below their measured enthalpies, and made volumes 5% too small, on average. Its competing phases and elements may have used any of our builds. Put on one zero, their energies agreed within 0.13 meV per atom in nine of ten, but about one magnetic run in fifty ended in another state."}, "notes": ["The hull is built from a list of measured and predicted phases of these elements, in the same method. Most of those were relaxed by a learned potential and then loosely by DFT, which in a few left the potential's cell as it was.", "In our tests the cohesive energies of 22 transition metals missed by 0.4 eV per atom on average, and a compound carries its elements' errors in proportion.", "The formation energy leaves out zero-point energy, which matters with so much hydrogen, and in our tests those of compounds rich in N–H bonds lay 0.06 to 0.19 eV per atom below their measured enthalpies.", "An organic compound can lie far above the hull and still keep, since its bonds change only over high barriers.", "The groups are judged by their atoms' distances, and leave out bonds to metals.", "A label such as C1 counts that element's sites, in the structure's order.", "The formation energy is relative to fcc Ag, graphite, O₂ molecules, N₂ molecules, H₂ molecules and orthorhombic S₈.", "Our list of phases has no other structure of this formula, so none was compared.", "r²SCAN+rVV10 puts Cu's and Ag's filled d levels too high, so such a compound's gap is typically 0.6 to 1.1 eV too narrow, and can close."], "structure": {"cell": {"a": 7.528, "b": 9.807, "c": 11.405, "alpha": 73.64, "beta": 75.05, "gamma": 74.55}, "sites": [["Ag", "2i", 0.1255, 0.4897, 0.0824], ["C", "2i", 0.0266, 0.2486, 0.827], ["C", "2i", 0.1262, 0.0987, 0.8085], ["C", "2i", 0.1592, 0.7571, 0.5368], ["C", "2i", 0.1682, 0.8305, 0.6218], ["C", "2i", 0.223, 0.6061, 0.5572], ["C", "2i", 0.2393, 0.7559, 0.7284], ["C", "2i", 0.2434, 0.1555, 0.1568], ["C", "2i", 0.2682, 0.3987, 0.4601], ["C", "2i", 0.273, 0.2548, 0.3109], ["C", "2i", 0.2928, 0.5289, 0.6649], ["C", "2i", 0.2999, 0.6053, 0.749], ["C", "2i", 0.3236, 0.0171, 0.2148], ["C", "2i", 0.3562, 0.1179, 0.375], ["C", "2i", 0.3823, -0.001, 0.3255], ["C", "2i", 0.4837, 0.3352, 0.8732], ["O", "2i", 0.0564, 0.2894, 0.915], ["O", "2i", 0.0823, 0.6744, 0.2448], ["O", "2i", 0.3361, 0.3001, 0.5394], ["N", "2i", 0.2108, 0.542, 0.4661], ["N", "2i", 0.2203, 0.2726, 0.2023], ["N", "2i", 0.2381, 0.3809, 0.3509], ["H", "2i", 0.0218, 0.0347, 0.8195], ["H", "2i", 0.1042, 0.8154, 0.4532], ["H", "2i", 0.1199, 0.9475, 0.6045], ["H", "2i", 0.1519, 0.6115, 0.3941], ["H", "2i", 0.2069, 0.1086, 0.7132], ["H", "2i", 0.2192, 0.0433, 0.8743], ["H", "2i", 0.1755, 0.4727, 0.2943], ["H", "2i", 0.1933, 0.1766, 0.0709], ["H", "2i", 0.2474, 0.8129, 0.795], ["H", "2i", 0.3388, 0.9261, 0.1743], ["H", "2i", 0.3396, 0.4127, 0.68], ["H", "2i", 0.3726, 0.2828, 0.874], ["H", "2i", 0.3979, 0.1092, 0.4609], ["H", "2i", 0.4475, 0.8924, 0.3736], ["H", "2i", 0.4062, 0.6671, 0.21], ["H", "2i", 0.4534, 0.7178, 0.0449], ["S", "2i", 0.3872, 0.5197, 0.8872]], "relaxed_in": "r²SCAN+rVV10", "before_relaxation": {"source": "a measured one from the Crystallography Open Database", "space_group": "P-1", "cell": {"a": 7.657, "b": 9.785, "c": 11.543, "alpha": 73.76, "beta": 77.4, "gamma": 75.77}, "sites": [["Ag", "2i", 0.1396, 0.4895, 0.0776], ["C", "2i", 0.0178, 0.2529, 0.8338], ["C", "2i", 0.1237, 0.1064, 0.8148], ["C", "2i", 0.152, 0.7566, 0.5388], ["C", "2i", 0.1584, 0.8281, 0.6251], ["C", "2i", 0.22, 0.6071, 0.5569], ["C", "2i", 0.2305, 0.7535, 0.7308], ["C", "2i", 0.2466, 0.1542, 0.1587], ["C", "2i", 0.2688, 0.401, 0.4584], ["C", "2i", 0.2765, 0.2558, 0.3106], ["C", "2i", 0.2914, 0.5295, 0.6636], ["C", "2i", 0.2954, 0.6043, 0.7485], ["C", "2i", 0.3223, 0.0172, 0.219], ["C", "2i", 0.3564, 0.1195, 0.3768], ["C", "2i", 0.3797, 0, 0.3295], ["C", "2i", 0.479, 0.3342, 0.8735], ["O", "2i", 0.0473, 0.2958, 0.9202], ["O", "2i", 0.0933, 0.6756, 0.2366], ["O", "2i", 0.3339, 0.3027, 0.5388], ["N", "2i", 0.212, 0.5436, 0.4639], ["N", "2i", 0.2252, 0.2729, 0.2021], ["N", "2i", 0.2438, 0.383, 0.349], ["H", "2i", 0.05, 0.041, 0.833], ["H", "2i", 0.107, 0.807, 0.464], ["H", "2i", 0.12, 0.929, 0.608], ["H", "2i", 0.17, 0.591, 0.412], ["H", "2i", 0.187, 0.115, 0.732], ["H", "2i", 0.2, 0.067, 0.869], ["H", "2i", 0.203, 0.448, 0.31], ["H", "2i", 0.204, 0.169, 0.085], ["H", "2i", 0.236, 0.804, 0.791], ["H", "2i", 0.328, 0.944, 0.192], ["H", "2i", 0.332, 0.426, 0.675], ["H", "2i", 0.383, 0.283, 0.87], ["H", "2i", 0.393, 0.106, 0.454], ["H", "2i", 0.425, 0.921, 0.369], ["H", "2i", 0.431, 0.664, 0.193], ["H", "2i", 0.467, 0.708, 0.051], ["S", "2i", 0.3875, 0.5185, 0.8857]]}}, "values": {"formation_energy_eV_per_atom": -0.203, "energy_above_hull_meV_per_atom": 181, "cohesive_energy_eV_per_atom": 4.87, "band_gap_eV": 2.9, "gap_is_direct": false, "least_direct_gap_eV": 2.93, "density_g_per_cm3": 1.85, "volume_Å3_per_atom": 9.79, "magnetic_order": "none", "covalent_groups_of_non_metals_per_formula_unit": {"C2H3O2": 1, "C13H13N3OS": 1}, "dimensions_of_bonding": 1, "is_polar": false, "nearest_neighbours_Å": {"N–H": 1.02, "C–H": 1.08, "C–O": 1.22, "C–N": 1.34, "C–C": 1.38, "C–S": 1.76, "Ag–N": 2.23}, "neighbours": {"Ag": "1 N at 2.23 Å, 2 O at 2.24 and 2.84 Å, 1 S at 2.57 Å and 1 Ag at 2.93 Å [AgNO₂S, all to one side, with angles of 50 to 144°; 1 more O at 3.31 Å]", "C1": "2 O at 1.26 and 1.27 Å (124° apart) and 1 C at 1.51 Å", "C2": "3 H at 1.09 Å and 1 C at 1.51 Å", "C3, C4, C6, C10, C12, C13 and C14": "1 H at 1.08 to 1.09 Å and 2 C at 1.38 to 1.40 Å (C–C–C 118 to 121°)", "C5": "1 N at 1.39 Å and 2 C at 1.40 Å", "C7": "1 H at 1.09 Å, 1 N at 1.34 Å and 1 C at 1.38 Å (N–C–C 123°)", "C8": "1 O at 1.22 Å and 2 N at 1.37 and 1.39 Å", "C9": "2 N at 1.35 and 1.37 Å and 1 C at 1.40 Å", "C11": "2 C at 1.39 and 1.40 Å (122° apart) and 1 S at 1.76 Å", "C15": "3 H at 1.09 Å and 1 S at 1.80 Å", "O1": "1 C at 1.27 Å and 1 Ag at 2.24 Å (C–O–Ag 107°)", "O2": "1 C at 1.26 Å and 1 Ag at 2.84 Å (C–O–Ag 79°)", "O3": "1 C at 1.22 Å", "N1 and N3": "1 H at 1.02 to 1.03 Å and 2 C at 1.37 to 1.39 Å (C–N–C 128°)", "N2": "2 C at 1.34 and 1.35 Å (119° apart) and 1 Ag at 2.23 Å", "H1, H2, H3, H5, H6, H8, H9, H10, H11, H12, H13, H14, H15 and H16": "1 C at 1.08 to 1.09 Å", "H4 and H7": "1 N at 1.02 to 1.03 Å, facing 1 O at 1.80 to 1.89 Å (N–H···O 154 to 159°)", "S": "2 C at 1.76 and 1.80 Å (104° apart) and 1 Ag at 2.57 Å"}, "shortest_distances_of_other_pairs_Å": {"Ag–C": 2.88}, "lowest_mixture_of_other_formulas": [{"formula": "C", "share_of_atoms": 0.378}, {"formula": "(NH4)2S", "space_group": "Fm-3m", "share_of_atoms": 0.282, "formation_energy_eV_per_atom": -0.377, "structure_is_from": "OQMD"}, {"formula": "H2O", "space_group": "R-3", "share_of_atoms": 0.115, "formation_energy_eV_per_atom": -1.067, "structure_is_from": "the Materials Project"}, {"formula": "(NH4)2CO3·H2O", "space_group": "Pnma", "share_of_atoms": 0.109, "formation_energy_eV_per_atom": -0.855, "structure_is_from": "OQMD"}, {"formula": "NH3·H2O", "space_group": "Pbca", "share_of_atoms": 0.09, "formation_energy_eV_per_atom": -0.675}, {"formula": "Ag", "share_of_atoms": 0.026}], "energy_above_that_mixture_meV_per_atom": 181}, "measured": ["Measured at 120 K: a = 7.657 Å, b = 9.785 Å, c = 11.543 Å, α = 73.76°, β = 77.40° and γ = 75.77° (Qureshi et al., Dalton Transactions, 2009; COD 7001710). The relaxed volume is 3.9% smaller. In the measured cell, the relaxed fractional coordinates put every atom but H within 0.12 Å of its measured place, and every H within 0.33 Å. A measured place of H is often rough, above all where it was found with X-rays, which hardly see H and put it too near the atom that it is bonded to."], "notes_on_the_results": {"notes": ["DFT reaches this structure both by itself and after a learned potential has taken the relaxation's first steps. No distortion of lower symmetry was looked for, except any that an order of spins or orbitals brings, so the crystal may be unstable against one.", "The strongest bonds, judged by their lengths, form chains, and the shortest contact between those is O–H at 2.31 Å. Between atoms other than H it is C–O at 3.18 Å.", "No moments survive from a start with parallel spins.", "The band gap is indirect, from a point near k = (0.39, 0.2, 0.48) to a point near k = (0.3, −0.36, 0.16). At their nearest, the two edges' k-points lie 0.29 Å⁻¹ apart. The least direct gap lies at a point near k = (0.39, 0.6, 0.32). Here k is in the reciprocal axes of the conventional cell."]}, "run_times": {"relaxation_and_ground_state": ["The learned potential PET-MAD, first guess at the structure, which DFT may not use (78 atoms): 54 s on 4 vCPUs (AMD EPYC).", "r²SCAN+rVV10 single point, 2 runs (78 atoms, 12 k-points, spin-polarised): 18 to 21 s each on 16 vCPUs (AMD EPYC).", "r²SCAN+rVV10 relaxation, 5 runs (78 atoms): from 14 s (12 k-points, 2 steps) to 50 s (12 k-points, 16 steps) on 16 vCPUs (AMD EPYC), summing to 2.8 min.", "r²SCAN+rVV10 single point with band energies, 3 runs (78 atoms, 12 k-points): from 16 s (bands at 15 k-points) to 59 s (bands at 96 k-points) on 16 vCPUs (AMD EPYC), summing to 98 s.", "Together these used 84 vCPU-minutes."]}}